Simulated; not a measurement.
{"formula": "TlBiCl4", "space_group": "C2/c", "property": "Bader charges", "method": {"name": "r²SCAN+rVV10, with Bader's analysis of the density", "program": "our DFT code", "known_error": "In our tests on over 100 crystals, our DFT code's and VASP's mean charges of an element differed by 0.01 e in the median, and by about 0.3 e at most, in perchlorates, where our DFT code's match a calculation with all the electrons."}, "notes": ["A Bader charge is not an oxidation state: in a salt it's usually smaller, and in an alloy it also counts how the atoms share the space.", "Our own script averages the atoms' charges, and gives any maximum of the density on a bond between two like atoms of a non-metal or metalloid to those atoms.", "The values leave out spin–orbit coupling.", "The remaining notes are on the crystal's structure and ground state.", "Without spin–orbit coupling, the gap in r²SCAN+rVV10 of a compound of Pb, Bi or Po can be far wider than the real one, as it is in PbTe and Bi₂Te₃.", "With spin–orbit coupling a gap in r²SCAN+rVV10 is usually too narrow, so it needn't be nearer the real one than the gap without."], "caution": "The crystal's structure or ground state is in some doubt; see the notes after the results.", "values": {"mean_charges_e": {"Tl": 0.79, "Bi": 1.74, "Cl": -0.63}, "mean_basin_volumes_Å3": {"Tl": 33.0, "Bi": 20.7, "Cl": 32.7}}, "structure": {"cell": {"a": 7.14, "b": 18.545, "c": 6.088, "beta": 104.69}, "sites": [["Tl", "4e", 0, 0.1849, 0.25], ["Bi", "4e", 0, 0.4268, 0.25], ["Cl", "8f", 0.2249, 0.451, 0.6758], ["Cl", "8f", 0.2413, 0.3276, 0.1872]], "relaxed_in": "r²SCAN+rVV10", "starting_structure": "a calculated one from the Open Quantum Materials Database"}, "ground_state": {"method": "r²SCAN+rVV10", "program": "our DFT code", "energy_above_hull_meV_per_atom": 64, "magnetic_order": "none"}, "notes_on_the_results": {"notes": ["The basins leave out 5% of the cell, where the density is under 0.001 electrons per bohr³.", "The remaining notes are on the crystal's structure and ground state.", "The crystal's relaxation moved far from the starting structure."]}, "run_times": {"this_property": ["Our DFT code, r²SCAN+rVV10 single point with Bader charges (12 atoms, 108 k-points): 23 s on 16 vCPUs (Intel Xeon)."]}}